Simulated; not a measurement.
{"formula": "YPdF6", "space_group": "P-1", "property": "Bader charges", "method": {"name": "r²SCAN, with Bader's analysis of the density", "program": "our DFT code", "known_error": "In our tests on over 100 crystals, our DFT code's and VASP's mean charges of an element differed by 0.01 e in the median, and by about 0.3 e at most, in perchlorates, where our DFT code's match a calculation with all the electrons."}, "notes": ["Sites are numbered by element in the order of the structure's list, and are given only where an element's atoms differ by 0.05 e or more.", "A Bader charge is not an oxidation state: in a salt it's usually smaller, and in an alloy it also counts how the atoms share the space.", "Our own script averages the atoms' charges, and gives any maximum of the density on a bond between two like atoms of a non-metal or metalloid to those atoms.", "The remaining notes are on the crystal's structure and ground state.", "r²SCAN can choose the wrong magnetic order, or give one to a crystal that really has none."], "caution": "The crystal's structure or ground state is in some doubt; see the notes after the results.", "structure": {"cell": {"a": 5.112, "b": 5.278, "c": 5.704, "alpha": 90.11, "beta": 115.66, "gamma": 117.79}, "sites": [["Y", "1a", 0, 0, 0], ["Pd", "1g", 0, 0.5, 0.5], ["F", "2i", 0.141, 0.4034, 0.2605], ["F", "2i", 0.1497, 0.2711, 0.7364], ["F", "2i", 0.4885, 0.8925, 0.7518]], "relaxed_in": "r²SCAN", "starting_structure": "a calculated one from the Alexandria database"}, "values": {"mean_charges_e": {"Y": 2.43, "Pd": 1.68, "F": -0.68}, "charges_of_unlike_sites_e": {"F1": -0.66, "F2": -0.66, "F3": -0.73}, "mean_basin_volumes_Å3": {"Y": 12.6, "Pd": 12.2, "F": 15.6}}, "ground_state": {"method": "r²SCAN", "program": "our DFT code", "energy_above_hull_meV_per_atom": 108, "magnetic_order": "antiferromagnetic"}, "notes_on_the_results": {"notes": ["The remaining notes are on the crystal's structure and ground state.", "The crystal's relaxation began in space group R-3 with 8 atoms in the primitive cell, and didn't keep that symmetry.", "Without a U, the gap in r²SCAN of a compound with moments on an open d shell can be several times too narrow."]}, "run_times": {"this_property": ["Our DFT code, r²SCAN single point with Bader charges (16 atoms, 168 k-points, spin-polarised): 45 s on 16 vCPUs (AMD EPYC)."]}}